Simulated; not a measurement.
{"formula": "C9H6Cd2Cl3N7", "space_group": "P2_1", "property": "refractive index and optical absorption", "method": {"name": "r²SCAN+rVV10 by independent particles, moved to HSE06's gap, without excitons, local fields, phonons or spin–orbit coupling", "program": "dft", "known_error": "In our tests on 54 crystals with direct gaps over 1.2 eV, it missed the refractive index measured below the gap by 3% on average, while Abbe numbers were about a quarter too high, and absorption near the edge was often only half the measured."}, "notes": ["Local fields, which are strong in a molecule or a molecular ion, would lower the index most along its bonds, and can halve the birefringence.", "The onsets rest on HSE06's gap, which is too narrow in such halides, and leave out excitons, which lower a real edge and so take back part of that error. In our tests on five, that gap lay from 1.5 eV under the measured edge of absorption to 0.3 above it.", "Coordinates of k are in the reciprocal axes of the conventional cell.", "The remaining notes are on the crystal's structure and ground state.", "The gap in r²SCAN+rVV10 is typically 20 to 30% too narrow, by our tests."], "values": {"refractive_index_at_long_wavelengths": 1.82, "electronic_permittivity": 3.32, "refractive_index_at_589_nm": 1.87, "refractive_index_at_589_nm_by_polarisation": {"along b": 1.67, "at 18° from a": 1.88, "at 16° from c": 2.05}, "birefringence_at_long_wavelengths": 0.329, "birefringence_at_589_nm": 0.384, "abbe_number": 22, "onset_of_direct_absorption_at_1_per_μm_eV": 4.3, "onset_above_band_gap_eV": 0.04, "onset_of_direct_absorption_at_10_per_μm_eV": 4.36, "direct_absorption_at_589_nm_per_μm": 0, "efficiency_of_an_ideal_solar_cell_0.5_μm_thick_by_direct_absorption_percent": 0.0}, "structure": {"cell": {"a": 6.85, "b": 7.295, "c": 14.095, "beta": 92.19}, "sites": [["Cd", "2a", 0.1587, 0, 0.0759], ["Cd", "2a", 0.306, 0.2577, 0.8439], ["C", "2a", 0.0241, 0.2612, 0.6459], ["C", "2a", 0.128, 0.328, 0.3662], ["C", "2a", 0.1826, 0.3536, 0.2737], ["C", "2a", 0.2709, 0.3044, 0.4379], ["C", "2a", 0.3202, 0.2393, 0.6107], ["C", "2a", 0.3794, 0.3537, 0.2521], ["C", "2a", 0.4345, 0.365, 0.1536], ["C", "2a", 0.4689, 0.3062, 0.4177], ["C", "2a", 0.4782, 0.83, 0.6754], ["N", "2a", 0.0198, 0.2929, 0.5541], ["N", "2a", 0.2058, 0.2264, 0.6839], ["N", "2a", 0.2115, 0.2785, 0.532], ["N", "2a", 0.3443, 0.2734, 0.0825], ["N", "2a", 0.4138, 0.9217, 0.9718], ["N", "2a", 0.4149, 0.9593, 0.8792], ["N", "2a", 0.4426, 0.3121, 0.0054], ["H", "2a", -0.0239, 0.326, 0.384], ["H", "2a", 0.105, 0.7654, 0.3125], ["H", "2a", 0.0722, 0.3736, 0.2177], ["H", "2a", 0.3259, 0.8252, 0.6932], ["H", "2a", 0.4182, 0.7883, 0.527], ["H", "2a", 0.4765, 0.2231, 0.6135], ["Cl", "2a", 0.0185, 0.6484, 0.0765], ["Cl", "2a", 0.1496, 0.5797, 0.837], ["Cl", "2a", 0.3708, 0.881, 0.2195]], "relaxed_in": "r²SCAN+rVV10", "starting_structure": "a measured one from the Crystallography Open Database"}, "ground_state": {"method": "r²SCAN+rVV10", "program": "dft", "energy_above_hull_meV_per_atom": 222, "magnetic_order": "none"}, "notes_on_the_results": {"notes": ["Every transition is moved up by 0.75 eV, which makes the least direct gap 4.30 eV, as in HSE06. The band gap in HSE06 is 4.26 eV, and without phonons nothing is absorbed between the two.", "The transition across r²SCAN+rVV10's least direct gap, at a point near k = (0.43, 0, 0.17), is weak: its Kane energy 2|p|²/m is 0.15 eV, as a mean over polarisations. The first transition at that point whose mean Kane energy is 1 eV or more lies 0.09 eV higher. But absorption is strong just above that gap, so the transition across the least direct gap doesn't describe the edge.", "The polarisations' onsets lie close together: their spread, from where one reaches 1 per μm to where all do, is 0.05 eV.", "Up to 11 eV, the mean ε₂, smoothed by 0.1 eV, has 5 peaks, of which the lowest in energy and the most prominent are 3.9 at 4.5 eV, 1.6 at 5.3 eV, 2.3 at 6.0 eV and 2.5 at 9.1 eV."]}, "run_times": {"this_property": ["HSE06 single point with band energies (54 atoms, 8 k-points, bands at 5 k-points): 71 s on 16 vCPUs (AMD EPYC).", "r²SCAN+rVV10 single point with independent-particle optics (54 atoms, 24 k-points, 292 bands, k·p interpolation between the k-points): 75 s on 16 vCPUs (AMD EPYC).", "r²SCAN+rVV10 single point with independent-particle optics (54 atoms, 24 k-points, 1 k-point for the optics, 90 empty bands): 58 s on 16 vCPUs (AMD EPYC).", "Together these used 54 vCPU-minutes."]}}